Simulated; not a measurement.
{"formula": "BeS", "space_group": "F-43m", "property": "point defect", "of": {"defect": "Al on Be's site"}, "method": {"name": "r²SCAN supercell at one k-point, searched from several starting structures in PBEsol, corrected for its size, and set against HSE06's band edges", "program": "VASP 6.6.1, with our DFT code for the band edges and the permittivity, and pydefect 0.10.1 for the correction", "known_error": "Twenty donors' levels were 0.15 eV from measured ones on average, but the seven deeper than 0.1 eV were 0.4 off and the worst 1.4; formation energies were 0.5 eV off for Schottky and Frenkel pairs, nearly all in halides, and a like calculation of neutral oxygen vacancies was 0.8 eV off."}, "notes": ["Charges from +1 to −1 were calculated, in a supercell of 54 atoms whose images lie 10.3 Å apart. There, at one mean-value k-point, away from Γ, VASP relaxed nine defect structures with PBEsol, and then, with r²SCAN, the best at each charge that the defect held. A relaxation stops, often at its first step in the second functional, once it is predicted to gain under 4 meV more in the first or 8 meV in the second, and that gain is counted. One that runs out of steps may have up to 50 meV left. The size correction (after Kumagai and Oba) uses a static permittivity of 7.1.", "A DX centre isn't ruled out, since the search has missed that deep state of charge −1 in other such donors. Only the nearest neighbours are listed, so longer bonds may be left out. HSE06 often makes so wide a gap too narrow, by a few tenths of an eV or, in the widest, by over 2 eV, so levels may lie further from one edge or both than is given, and one just inside the true gap may be missed. The edges' error also passes into the formation energies of charged states, and of those with a shallow or localised carrier.", "The remaining notes are on the crystal's structure and ground state.", "The gap in r²SCAN is typically 20 to 30% too narrow, by our tests."], "values": {"host_band_gap_eV": 4.09, "stable_charges": [1, 0], "transition_levels": [{"charges": "+1/0", "above_valence_band_eV": 3.99, "below_conduction_band_eV": 0.1, "kind": "shallow donor"}], "formation_energy_with_fermi_level_at_valence_band_top_eV": {"+1": -2.05, "0": 1.94, "-1": 6.71}, "formation_energy_with_fermi_level_in_mid_gap_eV": -0.01, "growth_for_these_energies": {"favours_the_defect": "most", "chemical_potentials_from_elements_at_0_K_eV": {"Al": 0.0, "Be": -0.34}, "in_equilibrium_with": ["elemental Al", "solid BeAl₂S₄ from OQMD"]}}, "structure": {"cell": {"a": 4.869}, "sites": [["Be", "4a", 0, 0, 0], ["S", "4c", 0.25, 0.25, 0.25]], "relaxed_in": "r²SCAN", "starting_structure": "a measured one from the Crystallography Open Database"}, "ground_state": {"method": "r²SCAN", "program": "our DFT code", "energy_above_hull_meV_per_atom": 0, "magnetic_order": "none"}, "notes_on_the_results": {"notes": ["Aligned by the mean electrostatic potential, HSE06's valence-band top lies 0.45 eV below r²SCAN's, and its conduction-band bottom 0.04 eV above r²SCAN's, whose gap is 3.60 eV with the supercell's settings. Unless it is said below, a deep level stays put while those edges move, so its depth changes by that edge's shift.", "The level (+1/0) is shallow: no deeper state of its electron was found by a search that began in PBEsol, and a hydrogen-like model with a calculated band mass of 0.37 free-electron masses binds it by roughly 0.1 eV. No negative state was found to be stable in the gap (though the crossing (+1/−1) lies only 0.29 eV inside the conduction band).", "At a charge of +1, it has 4 S at 2.23 Å, where Be had 4 S at 2.11 Å.", "At a charge of −1 it or the atoms near it can rearrange, but the best such structure that was found misses being stable by 0.68 eV where it comes nearest: it has 3 S at 2.22 Å and 3 Be at 2.63 Å, where Be had 4 S at 2.11 Å, and lies 0.8 Å off the site.", "With the Fermi level less than 2.05 eV above the valence-band top its energy is below zero, so it would form until it had pushed the Fermi level back."]}, "run_times": {"this_property": ["Our DFT code, r²SCAN single point (2 atoms, 7×7×7 k-mesh): 1 s on 4 vCPUs (Intel Xeon).", "Our DFT code, HSE06 single point with band energies (2 atoms, 6×6×6 k-mesh, bands at 2 k-points): 3 s on 16 vCPUs (AMD EPYC).", "Our DFT code, r²SCAN single point with band energies (2 atoms, 9×9×9 k-mesh, bands at 4 k-points): 2 s on 4 vCPUs (AMD EPYC).", "Our DFT code, r²SCAN DFPT Γ-point phonons, permittivity and Born charges with their ground state (2 atoms, 7×7×7 k-mesh, 8×8×8 k-mesh for the field's response in a reduced basis): 19 s on 4 vCPUs (AMD EPYC).", "pydefect, finite-size charge corrections, 8 runs: 3 to 4 s each on 4 vCPUs (AMD EPYC), summing to 28 s.", "Its runs, timed or not, include those on the perfect crystal, and any on an element, but not those behind its hull of competing phases."]}}